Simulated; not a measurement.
{"formula": "ZrMnNi4", "space_group": "F-43m", "property": "Bader charges", "method": {"name": "r²SCAN, with Bader's analysis of the density", "program": "our DFT code", "known_error": "In our tests on over 100 crystals, our DFT code's and VASP's mean charges of an element differed by 0.01 e in the median, and by about 0.3 e at most, in perchlorates, where our DFT code's match a calculation with all the electrons."}, "notes": ["A Bader charge is not an oxidation state: in a salt it's usually smaller, and in an alloy it also counts how the atoms share the space.", "Our own script averages the atoms' charges, and gives any maximum of the density on a bond between two like atoms of a non-metal or metalloid to those atoms.", "Electrons between the atoms, as in an electride, count as an atom's unless the density has a maximum there.", "The remaining notes are on the crystal's structure and ground state.", "r²SCAN can give a metal moments that are too large, or that the real one lacks, and can choose the wrong order."], "structure": {"cell": {"a": 6.745}, "sites": [["Zr", "4a", 0, 0, 0], ["Mn", "4c", 0.25, 0.25, 0.25], ["Ni", "16e", 0.6241, 0.6241, 0.6241]], "relaxed_in": "r²SCAN", "starting_structure": "a calculated one from the Alexandria database"}, "values": {"mean_charges_e": {"Zr": 1.6, "Mn": 0.53, "Ni": -0.53}, "mean_basin_volumes_Å3": {"Zr": 13.0, "Mn": 12.5, "Ni": 12.8}}, "ground_state": {"method": "r²SCAN", "program": "our DFT code", "energy_above_hull_meV_per_atom": 0, "magnetic_order": "ferromagnetic"}, "run_times": {"this_property": ["Our DFT code, r²SCAN single point with Bader charges (6 atoms, 11×11×11 k-mesh, spin-polarised): 48 s on 4 vCPUs (AMD EPYC)."]}}